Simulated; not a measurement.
{"formula": "AlV2Te4", "space_group": "Fd-3m", "property": "magnetocrystalline anisotropy and orbital moments", "method": {"name": "r²SCAN with spin–orbit coupling, by second variation with a local stand-in for r²SCAN's exchange–correlation kernel in the spins' response", "program": "dft", "known_error": "We haven't tested its orbital moments against measurements."}, "notes": ["Orbital moments are means over a site's atoms, within atomic spheres, in second variation, and positive where parallel to the atom's spin.", "The finest k-mesh has 125 points, with 205 empty bands and a smearing of 0.1 eV.", "The remaining notes are on the crystal's structure and ground state.", "r²SCAN+rVV10 can give a metal moments that are too large, or that the real one lacks, and can choose the wrong order."], "caution": "The crystal's structure or ground state is in some doubt; see the notes after the results.", "structure": {"origin_choice": 2, "cell": {"a": 11.474}, "sites": [["Al", "8a", 0.125, 0.125, 0.125], ["V", "16d", 0.5, 0.5, 0.5], ["Te", "32e", 0.2573, 0.2573, 0.2573]], "relaxed_in": "r²SCAN+rVV10", "starting_structure": "a calculated one from the Alexandria database"}, "values": {"anisotropy_constant_MJ_per_m3": null, "spin_magnetisation_T": 0.31, "orbital_moments_μB": {"spins along a": {"Al": 0.003, "V": -0.028, "Te": 0.009}}}, "ground_state": {"method": "r²SCAN+rVV10", "program": "dft", "energy_above_hull_meV_per_atom": 26, "magnetic_order": "ferromagnetic"}, "notes_on_the_results": {"notes": ["Spin–orbit coupling is added to the collinear state by second variation. In r²SCAN the spin moments within atomic spheres are Al 0.05, V 2.40, Te −0.09 μB.", "The crystal and its order are cubic, so to second order in the coupling no direction is favoured. The fourth-order constant that is left isn't calculated. In a metal it is usually some hundredths of a MJ/m³, but can be much more where an atom has a large orbital moment.", "The remaining notes are on the crystal's structure and ground state.", "The V ions lie on a symmetry axis and, by a rough count from the net moment, may have their d level partly filled, and no run started from a Jahn–Teller distortion that alternates from ion to ion. So r²SCAN+rVV10 could have missed a gap that needs such a distortion, or an order of the orbitals or charges.", "Spin–orbit coupling takes the ground state's density of states at the Fermi level from 0.29 to 0.02 per eV per atom."]}, "run_times": {"this_property": ["r²SCAN single point with force-theorem magnetic anisotropy (14 atoms, 5×5×5 k-mesh, spin-polarised): 48 s on 16 vCPUs (Intel Xeon)."]}}